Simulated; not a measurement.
{"material": "amorphous SiO₂/largely crystalline HfO₂ with an oxide layer of 75% Lu and 25% Gd", "family": "dipole layers between amorphous silica and largely crystalline hafnia", "design": {"dopant": "Lu", "codopant": "Gd", "share": 25}, "added_cations_1e14_per_cm2": {"Gd": 1.81, "Lu": 5.44}, "method": "Learned potentials made this structure. NEP89 quenched the two films, and PET-MAD relaxed them, and then, with every mass set to 25 u, melted the middle of the stack at 5000 K, held it at 3200 K for 4.5 ps, cooled it to 1400 K in 9 ps and then to 100 K, and relaxed it. r²SCAN in VASP at 420 eV (PAW, Γ point, dipole correction) then relaxed it for up to 12 steps, towards 0.12 eV/Å. Atoms tagged 0 stayed where the potentials put them, and those tagged 2 moved as one body. A threshold shift is the vacuum step of a blank, which is the same stack with a layer of HfO₂, less this stack's. The learned potential is poor for open 4f shells, so it melted Y in place of Gd, and only the DFT relaxation tells the two apart. There Gd is trivalent, with its 4f electrons held in the core, so their levels are left out of the gap. Our DFT code has no PAW file of Eu, Gd or Yb with 4f in the core, so VASP calculated these cells. The undoped ones are our DFT code's.", "check_against_measurements": "This method missed its check: for six elements, differences between mean shifts were 0.32 V off, where 0.25 was allowed and predicting no change gives 0.44. That supports a large change's direction, and not its size. The other quantities are unchecked. Measured with Gd alone, in other stacks: about −0.35 V from a cap of unknown dose, though +0.11 V without the gate's silicon overlayer (Caraveo-Frescas et al., Applied Physics Letters, 2012). No measured shift was compared for Lu.", "limits": "There is no silicon channel, gate metal or fixed charge, and the layer was put at the interface by hand. The potentials have no explicit long-range electrostatics. PET-MAD's energies favour large dipoles more than r²SCAN's do, so it probably exaggerates differences between layers. The slab's free faces can set its gap. The melt's height is fixed by an assumed volume for each oxide, which the added thickness mostly repeats.", "note": "This is one small glass. Its step scatters from glass to glass by 0.6 to 1.2 V, depending on the layer, so only the mean of many is a prediction. A state's shares are of its weight inside VASP's PAW spheres, and another division would give other shares.", "zero_of_the_shifts": "The blank only adds HfO₂ to HfO₂, which should shift nothing, yet its vacuum step lies 0.26 ± 0.05 V from that of the stack with no layer, for an unknown cause. So the zero of these shifts is unsure by about that much, and those from the blank were mostly more negative than the measured ones.", "threshold_shift_of_all_cells_V": {"mean": -0.373, "standard_error": 0.072, "cells": 128, "mean_from_the_stack_with_no_layer": -0.108}, "r2SCAN": {"vacuum_step_hafnia_less_silica_eV": -1.482, "slab_gap_eV": 4.379, "highest_filled_state_shares": {"Si": 0.01, "O": 0.93, "Hf": 0.03, "Gd": 0.0, "Lu": 0.03}, "lowest_empty_state_shares": {"Si": 0.0, "O": 0.16, "Hf": 0.81, "Gd": 0.01, "Lu": 0.02}, "threshold_shift_V": -0.61, "largest_force_left_eV_per_angstrom": 0.232, "dopants": {"Gd": {"effective_coordination_number": 5.69, "oxygen_bond_angstrom": 2.313, "share_of_its_oxygens_on_Si": 0.4, "share_of_its_oxygens_on_Hf": 0.6}, "Lu": {"effective_coordination_number": 5.01, "oxygen_bond_angstrom": 2.178, "share_of_its_oxygens_on_Si": 0.48, "share_of_its_oxygens_on_Hf": 0.56}}, "Si_O_Si_bridges": 39, "oxygens_on_one_Si": 18, "O_O_bonds": 0}, "structure_from_the_learned_potentials": {"cell_angstrom": [10.5, 10.5, 29.0], "elements": "Si O Si Si Si O O O O Si O O Si O O O O O Si O O Si O O Si Si O Si O Si O O O O Si O O Si O Si O O O Si Si O Si Si Si O Si O O O Si O O O O O O O O Si O O O O O Si O O O Hf Hf Hf Hf Hf Hf O Hf O Hf O O O O O Hf Hf O O O O Hf O O O Hf O O O O O Hf O O O O Hf Hf Hf Hf O O O O O O O O Hf O Hf O O O Hf O O O O Hf O O O O Hf O Hf O O Hf O O O O O Gd Lu O O O Lu Lu Lu Gd Lu O O Lu O O O", "tags": "11110110001110111110001100100110001001000111100100111100011001000011011112122121111121212221122221111212121121221211221111211221112211222222122211111111111111111111", "positions_angstrom": [[9.067, 8.172, 11.868], [2.103, 9.308, 13.416], [4.923, 9.844, 9.132], [2.621, 7.815, 9.281], [8.864, 7.868, 6.287], [0.509, 0.82, 13.241], [1.25, 5.041, 11.325], [5.533, 2.681, 6.625], [7.373, 4.471, 5.985], [2.384, 2.802, 8.84], [9.328, 6.68, 15.26], [9.226, 4.306, 10.203], [6.328, 4.536, 16.578], [10.433, 10.126, 8.516], [1.706, 6.774, 13.334], [8.722, 1.24, 9.695], [8.29, 8.334, 10.436], [3.238, 1.85, 9.789], [7.457, 7.745, 9.201], [9.747, 3.645, 5.336], [7.304, 3.575, 8.429], [9.928, 2.061, 5.716], [5.285, 0.914, 15.268], [10.232, 9.336, 11.906], [4.35, 5.27, 8.745], [6.373, 3.944, 7.135], [10.031, 6.84, 11.769], [0.784, 9.171, 7.504], [3.167, 4.187, 8.626], [1.123, 6.588, 11.804], [10.228, 3.004, 12.043], [6.188, 0.344, 5.606], [8.029, 0.079, 7.451], [1.421, 7.861, 8.189], [0.243, 3.879, 10.807], [2.064, 2.247, 7.377], [4.922, 0.519, 7.959], [5.531, 4.925, 11.724], [10.311, 8.581, 6.366], [8.949, 4.845, 6.118], [3.718, 6.763, 8.824], [7.516, 8.595, 15.571], [6.077, 8.664, 9.084], [8.368, 4.776, 8.902], [3.416, 0.832, 11.028], [1.906, 10.106, 6.82], [2.13, 1.106, 6.244], [1.079, 10.068, 12.395], [5.07, 1.144, 6.458], [5.334, 5.141, 7.476], [2.44, 7.98, 14.26], [4.837, 0.074, 10.612], [6.509, 3.587, 11.796], [7.494, 6.081, 9.353], [7.746, 10.481, 5.846], [3.649, 1.097, 5.66], [9.071, 6.394, 5.612], [5.07, 5.038, 10.168], [4.3, 4.412, 12.694], [9.815, 1.931, 7.345], [0.899, 1.515, 5.245], [2.021, 10.487, 11.143], [9.45, 4.824, 7.674], [9.256, 0.728, 8.284], [8.181, 7.773, 7.772], [7.981, 8.925, 5.406], [2.006, 7.494, 10.764], [6.129, 6.251, 12.38], [8.751, 1.072, 5.128], [9.103, 8.267, 15.482], [3.433, 9.197, 9.11], [0.981, 3.106, 9.608], [9.108, 9.078, 19.769], [7.079, 9.059, 23.442], [3.609, 10.383, 19.636], [8.829, 6.475, 22.343], [5.326, 1.224, 22.341], [1.934, 7.302, 18.457], [5.327, 6.473, 22.344], [7.791, 3.848, 16.346], [7.282, 10.326, 19.787], [9.986, 2.602, 15.003], [0.838, 9.976, 16.504], [3.484, 6.023, 18.032], [1.826, 10.354, 23.812], [7.203, 0.975, 18.199], [0.082, 5.067, 21.864], [8.368, 3.528, 19.219], [0.078, 9.062, 23.443], [1.827, 6.474, 22.348], [0.074, 10.316, 21.859], [1.73, 3.93, 19.611], [5.381, 0.557, 20.266], [3.575, 10.311, 21.857], [0.078, 3.81, 23.445], [7.078, 2.336, 22.053], [1.825, 2.66, 23.868], [5.195, 8.215, 16.523], [6.82, 4.67, 19.832], [6.753, 8.662, 18.674], [8.893, 1.073, 20.25], [8.829, 7.911, 23.87], [9.975, 9.589, 14.873], [5.327, 10.352, 23.814], [5.177, 7.352, 18.221], [0.078, 7.592, 22.053], [8.1, 0.932, 15.911], [3.951, 7.392, 14.253], [8.825, 10.353, 23.818], [3.48, 4.812, 19.799], [8.829, 1.224, 22.343], [3.578, 9.06, 23.441], [10.322, 4.594, 19.387], [1.827, 7.914, 23.872], [5.118, 3.676, 19.802], [6.567, 5.635, 17.878], [7.079, 10.31, 21.857], [3.577, 7.586, 22.056], [2.066, 1.026, 15.918], [3.704, 8.454, 19.113], [5.357, 6.274, 20.176], [4.023, 1.845, 16.402], [0.077, 2.344, 22.05], [9.119, 0.981, 14.239], [8.714, 6.002, 20.095], [7.078, 7.586, 22.054], [8.824, 5.102, 23.815], [8.689, 2.232, 17.436], [0.165, 6.26, 18.21], [1.872, 0.82, 20.176], [5.328, 2.66, 23.867], [3.574, 5.059, 21.861], [0.037, 0.015, 19.672], [10.238, 0.798, 17.783], [7.075, 5.06, 21.859], [3.576, 2.337, 22.054], [5.325, 5.101, 23.817], [3.576, 3.808, 23.445], [8.829, 2.661, 23.87], [1.825, 1.226, 22.339], [1.987, 6.515, 20.215], [5.328, 7.911, 23.868], [7.078, 3.808, 23.443], [1.827, 5.103, 23.824], [5.219, 3.42, 16.986], [9.706, 8.58, 17.007], [1.328, 9.29, 18.423], [3.7, 3.015, 14.769], [1.616, 2.496, 14.109], [6.256, 7.303, 14.204], [4.19, 0.477, 17.847], [5.767, 5.4, 15.306], [1.884, 8.236, 15.804], [10.107, 4.722, 15.735], [8.7, 7.487, 18.54], [3.562, 5.185, 14.496], [5.363, 2.328, 13.372], [8.25, 2.446, 11.269], [1.54, 4.546, 14.949], [8.089, 8.202, 13.121], [6.378, 10.098, 16.604], [10.238, 3.676, 17.597], [3.604, 1.545, 12.454], [7.643, 1.414, 13.024]]}, "structure_after_r2SCAN": {"cell_angstrom": [10.5, 10.5, 29.0], "elements": "Si O Si Si Si O O O O Si O O Si O O O O O Si O O Si O O Si Si O Si O Si O O O O Si O O Si O Si O O O Si Si O Si Si Si O Si O O O Si O O O O O O O O Si O O O O O Si O O O Hf Hf Hf Hf Hf Hf O Hf O Hf O O O O O Hf Hf O O O O Hf O O O Hf O O O O O Hf O O O O Hf Hf Hf Hf O O O O O O O O Hf O Hf O O O Hf O O O O Hf O O O O Hf O Hf O O Hf O O O O O Gd Lu O O O Lu Lu Lu Gd Lu O O Lu O O O", "tags": "11110110001110111110001100100110001001000111100100111100011001000011011112122121111121212221122221111212121121221211221111211221112211222222122211111111111111111111", "positions_angstrom": [[9.162, 8.079, 11.81], [2.248, 9.219, 13.279], [4.953, 9.833, 9.108], [2.636, 7.824, 9.256], [8.864, 7.868, 6.287], [0.602, 0.719, 13.039], [1.321, 4.988, 11.214], [5.533, 2.681, 6.625], [7.373, 4.471, 5.985], [2.384, 2.802, 8.84], [9.491, 6.488, 15.028], [9.26, 4.279, 10.178], [6.545, 4.338, 16.341], [10.433, 10.126, 8.516], [1.719, 6.712, 13.232], [8.733, 1.228, 9.694], [8.261, 8.304, 10.474], [3.293, 1.873, 9.766], [7.463, 7.727, 9.201], [9.747, 3.645, 5.336], [7.304, 3.575, 8.429], [9.928, 2.061, 5.716], [5.431, 0.741, 15.063], [10.369, 9.188, 11.761], [4.35, 5.27, 8.745], [6.373, 3.944, 7.135], [10.055, 6.716, 11.642], [0.784, 9.171, 7.504], [3.167, 4.187, 8.626], [1.161, 6.518, 11.713], [10.251, 2.997, 12.04], [6.188, 0.344, 5.606], [8.029, 0.079, 7.451], [1.421, 7.861, 8.189], [0.27, 3.839, 10.782], [2.064, 2.247, 7.377], [4.922, 0.519, 7.959], [5.608, 4.922, 11.682], [10.311, 8.581, 6.366], [8.949, 4.845, 6.118], [3.718, 6.763, 8.824], [7.682, 8.373, 15.528], [6.095, 8.652, 9.078], [8.376, 4.765, 8.902], [3.45, 0.812, 10.96], [1.906, 10.106, 6.82], [2.13, 1.106, 6.244], [1.195, 9.948, 12.252], [5.07, 1.144, 6.458], [5.334, 5.141, 7.476], [2.582, 7.853, 14.082], [4.887, 0.074, 10.588], [6.576, 3.577, 11.706], [7.514, 6.07, 9.352], [7.746, 10.481, 5.846], [3.649, 1.097, 5.66], [9.071, 6.394, 5.612], [5.099, 5.057, 10.15], [4.391, 4.375, 12.646], [9.815, 1.931, 7.345], [0.899, 1.515, 5.245], [2.104, 10.403, 10.997], [9.45, 4.824, 7.674], [9.256, 0.728, 8.284], [8.181, 7.773, 7.772], [7.981, 8.925, 5.406], [2.03, 7.487, 10.732], [6.269, 6.224, 12.325], [8.751, 1.072, 5.128], [9.247, 8.092, 15.163], [3.468, 9.19, 9.082], [0.974, 3.023, 9.599], [9.342, 8.848, 19.415], [7.34, 8.765, 23.138], [3.864, 10.135, 19.372], [9.09, 6.181, 22.039], [5.588, 0.93, 22.036], [2.168, 7.093, 18.15], [5.588, 6.179, 22.04], [8.007, 3.673, 16.058], [7.54, 10.091, 19.5], [10.108, 2.363, 14.952], [1.005, 9.763, 16.27], [3.715, 5.817, 17.706], [2.087, 10.06, 23.507], [7.466, 0.758, 17.946], [0.343, 4.773, 21.559], [8.587, 3.292, 18.918], [0.34, 8.768, 23.138], [2.088, 6.18, 22.043], [0.336, 10.022, 21.554], [1.988, 3.744, 19.278], [5.635, 0.311, 19.988], [3.837, 10.017, 21.552], [0.34, 3.516, 23.14], [7.34, 2.043, 21.748], [2.087, 2.366, 23.564], [5.357, 8.014, 16.246], [7.074, 4.436, 19.531], [6.944, 8.448, 18.411], [9.148, 0.818, 19.983], [9.09, 7.617, 23.565], [10.137, 9.456, 14.639], [5.588, 10.058, 23.509], [5.411, 7.139, 17.948], [0.34, 7.298, 21.748], [8.215, 0.695, 15.666], [4.067, 7.219, 14.027], [9.087, 10.059, 23.513], [3.736, 4.616, 19.491], [9.09, 0.93, 22.038], [3.84, 8.766, 23.137], [10.566, 4.399, 19.089], [2.089, 7.62, 23.567], [5.361, 3.474, 19.503], [6.818, 5.44, 17.621], [7.341, 10.016, 21.553], [3.838, 7.292, 21.751], [2.277, 0.832, 15.738], [3.93, 8.227, 18.82], [5.576, 6.038, 19.883], [4.201, 1.638, 16.234], [0.339, 2.05, 21.745], [9.244, 0.833, 14.029], [8.964, 5.78, 19.787], [7.34, 7.292, 21.749], [9.086, 4.808, 23.51], [8.936, 2.019, 17.118], [0.401, 6.061, 17.929], [2.128, 0.562, 19.897], [5.589, 2.366, 23.562], [3.835, 4.765, 21.557], [0.274, -0.229, 19.396], [10.445, 0.586, 17.524], [7.337, 4.766, 21.554], [3.838, 2.043, 21.749], [5.587, 4.807, 23.512], [3.838, 3.514, 23.14], [9.091, 2.367, 23.566], [2.086, 0.932, 22.034], [2.254, 6.29, 19.914], [5.589, 7.617, 23.563], [7.339, 3.514, 23.138], [2.089, 4.809, 23.519], [5.483, 3.189, 16.765], [9.956, 8.355, 16.696], [1.54, 9.065, 18.164], [3.854, 2.921, 14.709], [1.797, 2.328, 13.97], [6.322, 7.196, 14.19], [4.499, 0.229, 17.602], [5.912, 5.245, 15.136], [2.099, 8.056, 15.649], [10.23, 4.556, 15.514], [8.926, 7.272, 18.187], [3.679, 5.048, 14.463], [5.471, 2.242, 13.254], [8.291, 2.461, 11.216], [1.65, 4.414, 14.744], [8.33, 8.144, 13.186], [6.537, 9.949, 16.416], [10.452, 3.499, 17.337], [3.592, 1.49, 12.412], [7.735, 1.354, 12.893]]}, "run_times": ["melt and quench of 2 cells with the learned potential PET-MAD, 64 runs (164 atoms): 4,223 to 5,994 s each on 4 vCPUs (AMD EPYC).", "r²SCAN relaxation in VASP, 128 runs (164 atoms): 2,207 to 19,687 s each on 16 vCPUs (AMD EPYC, Intel Xeon).", "HSE06 single point in VASP, 4 runs (164 atoms): 1,446 to 2,193 s each on 16 vCPUs (AMD EPYC)."]}